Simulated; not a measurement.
{"formula": "Ce2O2BrCl", "space_group": "P4mm", "property": "refractive index and optical absorption", "method": {"name": "r²SCAN+U by independent particles, moved to HSE06's gap, without excitons, local fields, phonons or spin–orbit coupling", "program": "dft", "known_error": "We have no test on magnets, and in our tests on 54 other crystals with direct gaps over 1.2 eV, it missed the refractive index measured below the gap by 3% on average."}, "notes": ["Spin–orbit coupling, which is left out, splits a partly filled f shell, and may change the gap and this spectrum markedly.", "The onsets share the error of HSE06's gap. We have no test on such magnets, and in our tests on 44 magnetic insulators of 3d metals HSE06 missed the measured gap by 0.7 eV on average.", "The remaining notes are on the crystal's structure and ground state.", "In our tests on UO₂, CeO₂ and CeF₃, the gap in r²SCAN+U was about 1 to 3 eV too narrow (against the measured gaps in Chen and Kaltsoyannis, J. Phys. Chem. C 126, 11426, 2022; Lukens et al., Chemical Science, 2023; and Itoh et al., Journal of Luminescence, 2009).", "r²SCAN+U can choose the wrong magnetic order, or give one to a crystal that really has none."], "caution": "Some of these results are doubtful; see the notes after them.", "structure": {"cell": {"a": 4.086, "c": 7.271}, "sites": [["Ce", "1a", 0, 0, 0], ["Ce", "1b", 0.5, 0.5, 0.3287], ["O", "2c", 0.5, 0, 0.1668], ["Br", "1a", 0, 0, 0.5403], ["Cl", "1b", 0.5, 0.5, 0.8181]], "relaxed_in": "r²SCAN+U (U = 1 eV on Ce)", "starting_structure": "a calculated one from the Open Quantum Materials Database"}, "values": {"refractive_index_at_long_wavelengths": 1.96, "electronic_permittivity": 3.83, "refractive_index_at_589_nm": 1.99, "refractive_index_at_589_nm_by_polarisation": {"across c": 2.0, "along c": 1.96}, "birefringence_at_long_wavelengths": 0.044, "birefringence_at_589_nm": 0.046, "abbe_number": 44, "onset_of_direct_absorption_at_1_per_μm_eV": 3.81, "onset_above_band_gap_eV": 0.53, "onset_of_direct_absorption_at_10_per_μm_eV": 6.64, "direct_absorption_at_589_nm_per_μm": 0, "efficiency_of_an_ideal_solar_cell_0.5_μm_thick_by_direct_absorption_percent": 0.4}, "ground_state": {"method": "r²SCAN+U", "program": "dft", "energy_above_hull_meV_per_atom": 5, "magnetic_order": "ferromagnetic", "kind_of_order_is_decided_in_this_method": false}, "notes_on_the_results": {"notes": ["Every transition is moved up by 1.95 eV, which makes the least direct gap 3.29 eV, as in HSE06. That is also its band gap, to within 0.02 eV. The spectrum's run in the DFT code moved the transitions up by 1.89 eV, and our own script moved them from there to HSE06's direct gap, keeping their dipoles and finding the change in ε₁ by the Kramers–Kronig relation.", "The transition across r²SCAN+U's least direct gap, at Γ, is forbidden or nearly so: its Kane energy 2|p|²/m is under 0.01 eV. No transition at that point up to 3.0 eV higher has a mean Kane energy of 1 eV.", "Direct absorption that is under 1 per μm, but can still matter in a thick piece, begins at the least direct gap of 3.29 eV.", "Some polarisation reaches 1 per μm at 3.74 eV, and at 3.83 eV all of them do, a spread of 0.09 eV. By axis, it is first reached at 3.82 eV across c and 3.81 eV along c. In between, the strongest absorption falls back to 1.2 per μm, at 3.80 eV.", "Up to 10 eV, the mean ε₂, smoothed by 0.1 eV, has peaks of 0.14 at 3.9 eV, 0.27 at 5.6 eV and 3.8 at 7.7 eV.", "The mean indices, the absorption, its onsets and the efficiency are from n and k averaged over the three principal polarisations, whose permittivities are the eigenvalues of the complex tensor. The electronic permittivity is the mean of those eigenvalues in the static limit, and so needn't be the mean index squared.", "The shift exceeds the gap that it corrects, so the strength of the absorption near the edge is uncertain. Where that absorption is strong, the index is uncertain too, even at long wavelengths. In a magnet one shift for all transitions is crude, and those within an ion's own shell, which colour many such crystals, are missing. Its magnetic order, with its orbitals, has less symmetry than the given structure, and so adds to any difference between polarisations. Domains, or warmth, would average that part out. r²SCAN+U misplaces the f levels of Ce, so the transitions from or to them are unreliable.", "The order of its orbitals, or a slight distortion, splits polarisations that the given structure makes alike, so the spread of the onsets is unsure, and the birefringence may owe something to that order.", "The remaining notes are on the crystal's structure and ground state.", "The magnetic order is undecided, since the lowest states are too close to rank with confidence.", "The gap depends on the order: in r²SCAN+U and on the same k-points, another state, with opposed spins and no net moment, has a gap that is 0.06 eV wider.", "An order of the f orbitals strains the crystal by up to 0.3% and shifts atoms by up to 0.01 Å, which is averaged out in the structure that is given."]}, "run_times": {"this_property": ["HSE06 single point with band energies, 2 runs (6 atoms, 75 k-points, bands at 7 k-points, spin-polarised): 3.0 to 3.1 min each on 16 vCPUs (Intel Xeon).", "PBEsol+U single point (6 atoms, 18 k-points, spin-polarised): 16 s on 4 vCPUs (Intel Xeon).", "PBEsol+U single point (6 atoms, 18 k-points, spin-polarised): 3 s on 16 vCPUs (Intel Xeon).", "PBEsol+U search for the lowest filling of the orbitals (6 atoms, 18 k-points, spin-polarised, light settings): 46 s on 4 vCPUs (Intel Xeon).", "r²SCAN+U single point with independent-particle optics, 2 runs (6 atoms, 384 k-points, spin-polarised): 96 s (1 k-point for the optics, 34 empty bands) and 12 min (48 empty bands, k·p interpolation between the k-points) on 4 vCPUs (Intel Xeon).", "Together these used 2.6 vCPU-hours.", "Of these, the runs added for a hybrid functional (methods run: HSE06, PBEsol+U) used 1.7 vCPU-hours.", "Of these, the runs added for an absorption spectrum (methods run: r²SCAN+U) used 55 vCPU-minutes.", "A calculation may also rest on runs that weren't added for it."]}}